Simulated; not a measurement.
{"material": "In(101) on Ni₂Si(100) (Co₂Si structure)", "family": "metal films on silicides and a germanide", "design": {"metal": "In(101)", "substrate": "Ni2Si(100)"}, "interface": "In(101) on Ni₂Si(100) (Co₂Si structure)", "metal_structure": "body-centred tetragonal", "model": "A clean film on a clean face, at 0 K. It is strained to a common cell with at least six of its atoms to a layer, and never to a smaller one or a multiple of that, even where the two lattices match, so it usually meets the face at many different sites. The work of adhesion is the work to part them, or twice the metal's surface energy if that is less. The contact angle follows from it by the Young–Dupré equation.", "method": "r²SCAN+rVV10 with PAW at 450 eV, in the DFT code. The learned potential PET-MAD searched for the face's reconstruction and the film's placing, and DFT relaxed the lowest that it found, with the ceramic's lower half held and the film's outer layers rigid. There is no dipole correction. Each material's crystal and surface energy, and an insulator's band edges, were calculated once beforehand, and aren't among this design's timed runs.", "check_against_measurements": {"summary": "No measurement of wetting was found for these crystals, so the values are unchecked. On insulating oxides and halides, the same method's changes were 0.73 J/m² off, against 0.84 for predicting none.", "properties": {}}, "caution": "Some of these results are doubtful; see the notes after them.", "work_of_adhesion_J_per_m2": 1.03, "work_to_part_J_per_m2": 2.15, "work_to_part_before_sides_relax_J_per_m2": 2.51, "work_to_part_by_PET_MAD_J_per_m2": 1.8, "given_back_as_sides_relax_J_per_m2": {"film": 0.19, "ceramic": 0.17}, "contact_angle_degrees": 0, "metal_surface_energy_J_per_m2": 0.52, "ceramic_surface_energy_mean_of_both_faces_J_per_m2": 2.29, "first_layer_above_highest_ceramic_atom_angstrom": 1.73, "first_layer_to_nearest_ceramic_atom": {"In–Ni": {"least_angstrom": 2.51, "mean_angstrom": 2.6, "film_atoms": 8, "film_atoms_near_the_least": 8, "near_means_within_angstrom": 0.35}, "In–Si": {"least_angstrom": 2.81, "mean_angstrom": 3.1, "film_atoms": 8, "film_atoms_near_the_least": 5, "near_means_within_angstrom": 0.35}}, "in_the_top_angstrom_of_a_cell_of_the_bare_face": "2 Ni and 2 Si", "area_angstrom2": 77.5, "film_principal_strains": [0.0501, -0.0286], "angle_as_laid_between_film_shortest_in_plane_bond_and_face_shortest_repeat_degrees": 32.3, "k_mesh": [4, 3, 1], "crystals": ["Ni₂Si is indexed in Pnma, with a = 4.908 Å, b = 3.693 Å, c = 6.997 Å, as DFT relaxed it. It started from the Crystallography Open Database's entry 2310985, which PET-MAD relaxed first."], "structure_relaxed_by_PET_MAD": {"cell_angstrom": [[0.0, 6.997, 0.0], [-11.08, 0.0, 0.0], [0.0, 0.0, 30.173]], "elements": ["Ni", "Ni", "Ni", "Ni", "Ni", "Ni", "Si", "Si", "Si", "Si", "Si", "Si", "Ni", "Ni", "Ni", "Ni", "Ni", "Ni", "Ni", "Ni", "Ni", "Ni", "Ni", "Ni", "Si", "Si", "Si", "Si", "Si", "Si", "Ni", "Ni", "Ni", "Ni", "Ni", "Ni", "Ni", "Ni", "Ni", "Ni", "Ni", "Ni", "Si", "Si", "Si", "Si", "Si", "Si", "Ni", "Ni", "Ni", "Ni", "Ni", "Ni", "Ni", "Ni", "Ni", "Ni", "Ni", "Ni", "Si", "Si", "Si", "Si", "Si", "Si", "Ni", "Ni", "Ni", "Ni", "Ni", "Ni", "In", "In", "In", "In", "In", "In", "In", "In", "In", "In", "In", "In", "In", "In", "In", "In", "In", "In", "In", "In", "In", "In", "In", "In", "In", "In", "In", "In", "In", "In", "In", "In"], "positions_angstrom": [[-6.466, 2.156, 5.5], [-2.773, 2.156, 5.5], [-10.159, 2.156, 5.5], [-6.466, 6.636, 6.156], [-2.772, 6.636, 6.156], [-10.159, 6.636, 6.156], [-6.465, 4.346, 6.143], [-2.772, 4.346, 6.143], [-10.159, 4.346, 6.143], [-4.619, 0.926, 6.118], [-0.926, 0.926, 6.118], [-8.312, 0.926, 6.118], [-4.619, 3.131, 6.807], [-0.926, 3.131, 6.807], [-8.312, 3.131, 6.807], [-4.619, 5.539, 7.31], [-0.926, 5.539, 7.31], [-8.312, 5.539, 7.31], [-6.465, 1.484, 7.817], [-2.772, 1.484, 7.817], [-10.158, 1.484, 7.817], [-6.464, 3.96, 8.434], [-2.771, 3.96, 8.434], [-10.157, 3.96, 8.434], [-6.465, 6.26, 8.528], [-2.772, 6.26, 8.528], [-10.159, 6.26, 8.528], [-4.617, 2.696, 9.004], [-0.924, 2.696, 9.004], [-8.31, 2.696, 9.004], [-4.618, 0.438, 9.233], [-0.925, 0.438, 9.233], [-8.312, 0.438, 9.233], [-4.616, 4.945, 9.813], [-0.923, 4.945, 9.813], [-8.31, 4.945, 9.813], [-6.461, 1.981, 10.277], [-2.77, 1.983, 10.267], [-10.162, 1.978, 10.271], [-6.465, 6.521, 10.821], [-2.775, 6.52, 10.853], [-10.15, 6.518, 10.837], [-6.459, 4.252, 10.996], [-2.77, 4.247, 10.998], [-10.157, 4.246, 10.982], [-4.628, 0.716, 11.532], [-0.917, 0.72, 11.53], [-8.305, 0.721, 11.513], [-4.614, 3.016, 11.625], [-0.925, 3.015, 11.625], [-8.309, 3.022, 11.609], [-4.651, 5.49, 12.272], [-0.911, 5.488, 12.256], [-8.29, 5.511, 12.28], [-6.482, 1.317, 12.801], [-2.781, 1.385, 12.756], [-10.133, 1.347, 12.781], [-6.466, 3.816, 13.234], [-2.764, 3.82, 13.24], [-10.146, 3.829, 13.218], [-6.477, 6.053, 13.786], [-2.77, 6.059, 13.634], [-10.143, 6.074, 13.694], [-4.643, 2.583, 13.881], [-0.881, 2.617, 13.89], [-8.307, 2.525, 13.845], [-4.607, 0.319, 14.134], [-0.935, 0.35, 14.088], [-8.322, 0.287, 14.27], [-4.58, 4.804, 14.641], [-0.931, 4.852, 14.624], [-8.321, 4.717, 14.611], [-8.432, 8.756, 16.551], [-5.086, 6.529, 16.606], [-13.844, 8.304, 15.765], [-11.266, 6.766, 16.485], [-8.127, 12.953, 16.766], [-6.217, 10.564, 16.174], [-13.787, 11.299, 16.434], [-10.391, 10.774, 16.237], [-5.626, 7.443, 19.358], [-13.982, 5.607, 19.231], [-11.322, 7.438, 19.366], [-8.468, 5.5, 19.534], [-5.622, 10.758, 19.236], [-13.99, 9.1, 18.806], [-11.255, 10.777, 19.236], [-8.443, 9.08, 19.465], [-6.703, 9.346, 21.974], [-15.013, 7.597, 21.974], [-12.243, 9.346, 21.974], [-9.473, 7.597, 21.974], [-6.703, 5.848, 21.974], [-15.013, 11.095, 21.974], [-12.243, 5.848, 21.974], [-9.473, 11.095, 21.974], [-7.536, 7.427, 24.673], [-4.767, 5.678, 24.673], [-13.076, 7.427, 24.673], [-10.306, 5.678, 24.673], [-7.536, 10.925, 24.673], [-4.767, 9.176, 24.673], [-13.076, 10.925, 24.673], [-10.306, 9.176, 24.673]]}, "structure_relaxed_by_DFT": {"cell_angstrom": [[0.0, 6.997, 0.0], [-11.08, 0.0, 0.0], [0.0, 0.0, 30.173]], "elements": ["Ni", "Ni", "Ni", "Ni", "Ni", "Ni", "Si", "Si", "Si", "Si", "Si", "Si", "Ni", "Ni", "Ni", "Ni", "Ni", "Ni", "Ni", "Ni", "Ni", "Ni", "Ni", "Ni", "Si", "Si", "Si", "Si", "Si", "Si", "Ni", "Ni", "Ni", "Ni", "Ni", "Ni", "Ni", "Ni", "Ni", "Ni", "Ni", "Ni", "Si", "Si", "Si", "Si", "Si", "Si", "Ni", "Ni", "Ni", "Ni", "Ni", "Ni", "Ni", "Ni", "Ni", "Ni", "Ni", "Ni", "Si", "Si", "Si", "Si", "Si", "Si", "Ni", "Ni", "Ni", "Ni", "Ni", "Ni", "In", "In", "In", "In", "In", "In", "In", "In", "In", "In", "In", "In", "In", "In", "In", "In", "In", "In", "In", "In", "In", "In", "In", "In", "In", "In", "In", "In", "In", "In", "In", "In"], "positions_angstrom": [[-6.466, 2.156, 5.5], [-2.773, 2.156, 5.5], [-10.159, 2.156, 5.5], [-6.466, 6.636, 6.156], [-2.772, 6.636, 6.156], [-10.159, 6.636, 6.156], [-6.465, 4.346, 6.143], [-2.772, 4.346, 6.143], [-10.159, 4.346, 6.143], [-4.619, 0.926, 6.118], [-0.926, 0.926, 6.118], [-8.312, 0.926, 6.118], [-4.619, 3.131, 6.807], [-0.926, 3.131, 6.807], [-8.312, 3.131, 6.807], [-4.619, 5.539, 7.31], [-0.926, 5.539, 7.31], [-8.312, 5.539, 7.31], [-6.465, 1.484, 7.817], [-2.772, 1.484, 7.817], [-10.158, 1.484, 7.817], [-6.464, 3.96, 8.434], [-2.771, 3.96, 8.434], [-10.157, 3.96, 8.434], [-6.465, 6.26, 8.528], [-2.772, 6.26, 8.528], [-10.159, 6.26, 8.528], [-4.617, 2.696, 9.004], [-0.924, 2.696, 9.004], [-8.31, 2.696, 9.004], [-4.618, 0.438, 9.233], [-0.925, 0.438, 9.233], [-8.312, 0.438, 9.233], [-4.616, 4.945, 9.813], [-0.923, 4.945, 9.813], [-8.31, 4.945, 9.813], [-6.46, 2.041, 10.286], [-2.771, 2.05, 10.276], [-10.16, 2.038, 10.281], [-6.465, 6.548, 10.812], [-2.774, 6.555, 10.825], [-10.154, 6.548, 10.823], [-6.461, 4.302, 11.03], [-2.771, 4.304, 11.04], [-10.158, 4.298, 11.016], [-4.627, 0.764, 11.489], [-0.921, 0.764, 11.491], [-8.307, 0.767, 11.472], [-4.614, 3.06, 11.622], [-0.926, 3.058, 11.618], [-8.309, 3.065, 11.603], [-4.632, 5.556, 12.275], [-0.92, 5.555, 12.265], [-8.295, 5.576, 12.287], [-6.48, 1.33, 12.776], [-2.78, 1.386, 12.733], [-10.136, 1.353, 12.761], [-6.466, 3.854, 13.231], [-2.765, 3.834, 13.247], [-10.15, 3.861, 13.214], [-6.472, 6.079, 13.772], [-2.768, 6.074, 13.672], [-10.15, 6.094, 13.703], [-4.658, 2.612, 13.863], [-0.874, 2.644, 13.867], [-8.31, 2.55, 13.818], [-4.601, 0.355, 14.117], [-0.942, 0.384, 14.082], [-8.32, 0.313, 14.254], [-4.576, 4.823, 14.646], [-0.936, 4.866, 14.642], [-8.327, 4.722, 14.622], [-8.395, 8.842, 16.538], [-5.097, 6.599, 16.579], [-13.843, 8.374, 15.768], [-11.205, 6.872, 16.464], [-8.133, 13.043, 16.747], [-6.212, 10.644, 16.208], [-13.791, 11.338, 16.465], [-10.398, 10.828, 16.279], [-5.676, 7.434, 19.32], [-14.037, 5.665, 19.214], [-11.359, 7.449, 19.338], [-8.454, 5.41, 19.485], [-5.627, 10.733, 19.217], [-14.026, 9.109, 18.883], [-11.298, 10.797, 19.198], [-8.498, 9.068, 19.449], [-6.695, 9.312, 21.954], [-15.005, 7.563, 21.954], [-12.235, 9.312, 21.954], [-9.465, 7.563, 21.954], [-6.695, 5.814, 21.954], [-15.005, 11.061, 21.954], [-12.235, 5.814, 21.954], [-9.465, 11.061, 21.954], [-7.528, 7.393, 24.653], [-4.758, 5.644, 24.653], [-13.068, 7.393, 24.653], [-10.298, 5.644, 24.653], [-7.528, 10.891, 24.653], [-4.758, 9.142, 24.653], [-13.068, 10.891, 24.653], [-10.298, 9.142, 24.653]]}, "work_of_adhesion_is_capped": "The calculated work to part is larger than the metal's own work of cohesion, so the work of adhesion is the latter. The work to part is the interface's, and a margin of under about 0.1 J/m² doesn't settle which would break first.", "notes_on_the_results": {"warnings": ["The first layer's atoms have moved sideways against one another by 0.6 Å in rms, so that layer has turned or rearranged under the rest of the film, and the results are for that structure. In PET-MAD this placing takes 1.80 J/m² to part, against a median of 1.77 for all 16."]}, "run_times": ["search of a film's placings with PET-MAD (104 atoms): 127 s on 16 vCPUs (AMD EPYC).", "r²SCAN+rVV10 relaxation of a slab, 5 runs (32 to 104 atoms): 51 to 896 s each on 16 vCPUs (Intel Xeon)."]}